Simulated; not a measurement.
{"material": "YPb₂ on Si(110)", "family": "metallic compounds on silicon and germanium", "design": {"semiconductor": "Si", "face": "(110)", "contact": "YPb2"}, "name": "YPb₂ on Si(110)", "semiconductor": "Si", "semiconductor_face": "(110)", "contact": "YPb2", "contact_structure": "relaxed from COD 1523371", "contact_space_group": "Cmcm", "spin": "none, so any magnetic order is left out", "terminating_element": null, "segregated_element": null, "method": "Periodic cells of alternating semiconductor and contact, each with two interfaces and its own orientation of the contact, which takes the strain. The learned potential PET-MAD chose each cell's endings and arrangement. Our DFT code then relaxed all but the semiconductor's middle in r²SCAN (with that build's own PAW datasets, at 480 eV). That build's own runs of the bulk crystals set its energies and levels against tables of the crystals' lattices, energies of formation and HSE06 band edges. Those tables and the comparison with measurements were made beforehand, with older builds of our DFT code. The potential searched the cell twice, on slabs with 6 and with 12 Å of the contact, and the first structure was kept unless the second was over 0.02 J/m² lower by that potential. A barrier joins r²SCAN's Fermi level to the bulk's HSE06 band edges through the electrostatic potential in that middle, with spin–orbit coupling in the valence edge. It and the interface energy are means of the cell's two interfaces. The interface energy is against the bulk semiconductor and the strained contact, whose strain energy is the learned potential's, at the chemical potentials given, which are in the middle of any range that is left free, and against the pure element for any added atoms. That with no reservoir has each cell at the potentials that favour it least, of those that the two crystals allow. A relaxation has settled once its forces are under 0.12 eV/Å and the next step promises under 0.03 eV, or once they are under 0.35 eV/Å and two steps have gained under 0.03 eV.", "check_against_measurements": {"summary": "This method failed its comparison with measurements on such contacts. Against published barriers of 12 compound contacts on Si and Ge, half of them sputtered nitrides and most with one reading, it was 0.30 eV off (root mean square). The difference between two contacts was 0.36 eV off, which is worse than the 0.26 eV of predicting none, and had the right sign in only 7 of 18 pairs that differ by 0.2 eV or more. Three of the nitrides, including the worst miss, had an amorphous layer at the interface, which the calculation lacks, but it fails without them too. SiGe and interface energies are unchecked. So these values are this method's, and aren't known to be a real contact's.", "properties": {}}, "notes": ["with one cell, the barrier is that of the arrangement found, and another search could give a different one", "every interface is clean and at 0 K; the search lets the outer 3 to 4 Å of each crystal mix, which for a reactive metal can take up most or all of the contact, as that may be only 11 Å thick", "the search is short and can miss the lowest arrangement, and the barriers have no image lowering or band bending", "the k-mesh is shifted to leave out the zone's centre, so states at a band's very edge aren't sampled; a negative barrier means that the Fermi level lies in the band, and its size is rough", "VASP supplied the band edges' small steps from the k-mesh to the true extrema, and the spin–orbit shift"], "electron_barrier_eV": 0.55, "hole_barrier_eV": 0.57, "hse06_band_gap_eV": 1.12, "interface_energy_J_per_m2": 0.36, "interface_energy_with_no_reservoir_J_per_m2": 0.84, "values_are": "means over the cells", "cells_without_a_result": 0, "barrier_standard_error_eV": 0.14, "barrier_standard_error_is": "from the 0.14 eV by which such a contact's cells usually scatter", "chemical_potentials_against_the_elements_eV": {"Si": 0.0, "Y": -0.78, "Pb": -0.39}, "cells": [{"contact_face": "(010)", "contact_strains_percent": [6.5, -3.3], "area_angstrom2": 104.6, "formula": "Pb30Si140Y23", "electron_barrier_eV": 0.55, "hole_barrier_eV": 0.57, "interface_energy_J_per_m2": 0.36, "k_mesh": [4, 2, 1], "largest_force_eV_per_angstrom": 0.083, "relaxation_settled": true, "thickest_mixed_layer_angstrom": 0.0, "contact_atoms": 53, "contact_atoms_over_3.6_angstrom_from_the_semiconductors": 34, "structure_from_the_learned_potential": {"lattice_angstrom": [[3.846, 5.44, 0.0], [-11.539, 10.879, 0.0], [-1.525, -2.513, 41.754]], "species": ["Y", "Y", "Y", "Y", "Y", "Pb", "Pb", "Pb", "Pb", "Pb", "Pb", "Pb", "Pb", "Pb", "Pb", "Y", "Y", "Y", "Y", "Y", "Y", "Si", "Si", "Si", "Si", "Si", "Si", "Si", "Si", "Si", "Si", "Si", "Si", "Si", "Si", "Si", "Si", "Si", "Si", "Si", "Si", "Si", "Si", "Si", "Si", "Si", "Si", "Si", "Si", "Si", "Si", "Si", "Si", "Si", "Si", "Si", "Si", "Si", "Si", "Si", "Si", "Si", "Si", "Si", "Si", "Si", "Si", "Si", "Si", "Si", "Si", "Si", "Si", "Si", "Si", "Si", "Si", "Si", "Si", "Si", "Si", "Si", "Si", "Si", "Si", "Si", "Si", "Si", "Si", "Si", "Si", "Si", "Si", "Si", "Si", "Si", "Si", "Si", "Si", "Si", "Si", "Si", "Si", "Si", "Si", "Si", "Si", "Si", "Si", "Si", "Si", "Si", "Si", "Si", "Si", "Si", "Si", "Si", "Si", "Si", "Si", "Si", "Si", "Si", "Si", "Si", "Si", "Si", "Si", "Si", "Si", "Si", "Si", "Si", "Si", "Si", "Si", "Si", "Si", "Si", "Si", "Si", "Si", "Si", "Si", "Si", "Si", "Si", "Si", "Si", "Si", "Si", "Si", "Si", "Si", "Si", "Si", "Si", "Si", "Si", "Si", "Y", "Y", "Y", "Y", "Y", "Y", "Y", "Pb", "Pb", "Pb", "Pb", "Pb", "Pb", "Pb", "Pb", "Pb", "Pb", "Y", "Y", "Y", "Y", "Y", "Pb", "Pb", "Pb", "Pb", "Pb", "Pb", "Pb", "Pb", "Pb", "Pb"], "cartesian_positions_angstrom": [[-5.416, 8.214, -17.387], [-0.782, 9.288, -17.36], [-10.792, 11.53, -17.251], [-6.207, 12.684, -17.278], [0.056, 4.923, -17.196], [-3.542, 10.942, -17.069], [-2.633, 6.583, -16.859], [-8.073, 9.922, -16.832], [-1.95, 2.251, -16.673], [-8.818, 14.248, -16.378], [-5.089, 5.942, -15.005], [-5.734, 10.495, -14.826], [-0.473, 7.259, -14.564], [-6.474, 15.17, -14.448], [0.427, 2.529, -14.41], [-3.406, 8.578, -14.152], [-7.729, 7.828, -14.005], [-2.136, 4.482, -13.871], [1.978, 5.435, -13.61], [-7.951, 12.296, -13.585], [-5.475, 5.614, -12.085], [-7.843, 9.766, -11.714], [-5.781, 13.534, -11.676], [-1.764, 2.443, -11.655], [-1.963, 8.001, -11.636], [-0.046, 4.166, -11.634], [-7.702, 14.967, -11.62], [-5.894, 8.368, -11.602], [1.857, 2.74, -11.608], [-3.89, 9.568, -11.496], [-3.68, 3.768, -11.445], [-5.775, 12.288, -9.67], [-7.719, 10.93, -9.668], [-9.645, 12.281, -9.651], [-1.918, 6.779, -9.627], [-0.004, 5.415, -9.633], [-7.665, 16.268, -9.637], [1.958, 6.735, -9.615], [-3.823, 10.959, -9.603], [-3.803, 5.382, -9.602], [-5.736, 6.916, -9.594], [-7.704, 9.55, -7.734], [-1.926, 8.146, -7.706], [-1.918, 2.705, -7.71], [-5.759, 13.595, -7.707], [-3.804, 9.558, -7.696], [1.916, 2.721, -7.697], [-0.003, 4.078, -7.695], [-7.681, 14.943, -7.695], [-3.855, 4.058, -7.669], [-5.747, 8.228, -7.664], [-5.764, 12.243, -5.775], [-1.921, 6.798, -5.77], [-5.759, 6.809, -5.77], [-9.616, 12.238, -5.772], [1.925, 6.796, -5.773], [-7.69, 10.882, -5.778], [-3.844, 5.441, -5.764], [-3.838, 10.895, -5.761], [-11.537, 10.874, -5.773], [0.0, 5.438, -5.77], [-7.693, 9.519, -3.846], [-3.846, 4.08, -3.846], [-3.846, 9.519, -3.846], [-7.693, 14.959, -3.846], [0.0, 4.08, -3.846], [-5.77, 13.599, -3.846], [-1.923, 8.159, -3.846], [-5.77, 8.159, -3.846], [-9.616, 13.599, -3.846], [-1.923, 2.72, -3.846], [-5.77, 12.239, -1.923], [-1.923, 6.8, -1.923], [-5.77, 6.8, -1.923], [-9.616, 12.239, -1.923], [1.923, 6.8, -1.923], [-7.693, 10.879, -1.923], [-3.846, 5.44, -1.923], [-3.846, 10.879, -1.923], [-11.539, 10.879, -1.923], [0.0, 5.44, -1.923], [-7.693, 9.519, -0.0], [-3.846, 4.08, -0.0], [-3.846, 9.519, -0.0], [-7.693, 14.959, -0.0], [0.0, 4.08, -0.0], [-5.77, 13.599, 0.0], [-1.923, 8.159, 0.0], [-5.77, 8.159, 0.0], [-9.616, 13.599, 0.0], [-1.923, 2.72, 0.0], [-5.77, 12.239, 1.923], [-1.923, 6.8, 1.923], [-5.77, 6.8, 1.923], [-9.616, 12.239, 1.923], [1.923, 6.8, 1.923], [-7.693, 10.879, 1.923], [-3.846, 5.44, 1.923], [-3.846, 10.879, 1.923], [-11.539, 10.879, 1.923], [0.0, 5.44, 1.923], [-7.693, 9.519, 3.846], [-3.846, 4.08, 3.846], [-3.846, 9.519, 3.846], [-7.693, 14.959, 3.846], [0.0, 4.08, 3.846], [-5.77, 13.599, 3.846], [-1.923, 8.159, 3.846], [-5.77, 8.159, 3.846], [-9.616, 13.599, 3.846], [-1.923, 2.72, 3.846], [-5.772, 12.229, 5.77], [-1.932, 6.801, 5.781], [-5.775, 6.792, 5.768], [-9.615, 12.232, 5.753], [1.921, 6.805, 5.774], [-7.696, 10.87, 5.776], [-3.853, 5.436, 5.77], [-3.85, 10.869, 5.78], [-11.543, 10.888, 5.751], [-0.004, 5.447, 5.77], [-7.697, 14.959, 7.656], [1.925, 2.724, 7.659], [-3.86, 4.07, 7.69], [-7.695, 9.5, 7.699], [-1.929, 2.734, 7.698], [0.003, 4.085, 7.695], [-5.777, 8.143, 7.697], [-3.859, 9.511, 7.713], [-5.781, 13.591, 7.695], [-1.936, 8.144, 7.726], [-0.011, 0.048, 9.531], [-9.607, 12.207, 9.543], [0.011, 5.466, 9.615], [-3.874, 5.411, 9.617], [-5.776, 6.772, 9.614], [-5.793, 12.214, 9.618], [-7.701, 10.835, 9.641], [1.925, 6.843, 9.643], [-3.859, 10.857, 9.656], [-1.954, 6.778, 9.667], [-7.76, 15.045, 11.434], [-9.536, 13.552, 11.44], [-7.657, 9.409, 11.547], [-5.818, 13.55, 11.554], [-1.951, 2.809, 11.559], [0.022, 4.162, 11.564], [-3.917, 4.095, 11.564], [-5.74, 8.049, 11.581], [-3.871, 9.501, 11.596], [-1.973, 8.108, 11.628], [-8.759, 12.366, 13.378], [3.068, 5.369, 13.385], [-3.771, 10.84, 13.545], [-7.292, 10.507, 13.602], [-0.14, 5.55, 13.602], [-5.726, 6.801, 13.598], [-3.924, 5.256, 13.601], [-5.697, 12.224, 13.621], [1.567, 7.156, 13.626], [-2.144, 6.874, 13.666], [-9.969, 9.661, 13.947], [0.42, 2.684, 13.975], [-2.188, 9.317, 15.559], [-7.438, 7.892, 15.768], [-1.985, 4.681, 15.855], [-7.981, 12.206, 16.092], [2.522, 5.624, 16.148], [-5.262, 10.46, 16.384], [-4.494, 6.621, 16.54], [-0.023, 7.389, 16.76], [-6.25, 14.947, 16.96], [0.778, 2.928, 16.965], [-3.029, 11.202, 18.484], [-7.642, 10.118, 18.81], [-2.301, 6.838, 18.866], [-1.6, 2.428, 18.933], [-8.473, 14.392, 19.139], [-4.255, 4.151, 19.264], [-4.963, 8.517, 19.248], [-5.676, 12.795, 19.312], [0.34, 5.146, 19.351], [-10.398, 11.681, 19.425], [-5.376, 10.658, 21.835], [-4.651, 6.287, 21.798], [-0.006, 7.314, 21.893], [0.763, 3.039, 21.985], [-10.036, 9.498, 21.942], [-2.673, 8.992, 21.806], [-1.997, 4.584, 21.903], [2.694, 5.732, 21.984], [-8.104, 12.235, 21.936], [-7.297, 7.975, 21.84]]}, "structure_relaxed_in_r2scan": {"lattice_angstrom": [[3.846, 5.44, 0.0], [-11.539, 10.879, 0.0], [-1.532, -2.503, 41.723]], "species": ["Y", "Y", "Y", "Y", "Y", "Pb", "Pb", "Pb", "Pb", "Pb", "Pb", "Pb", "Pb", "Pb", "Pb", "Y", "Y", "Y", "Y", "Y", "Y", "Si", "Si", "Si", "Si", "Si", "Si", "Si", "Si", "Si", "Si", "Si", "Si", "Si", "Si", "Si", "Si", "Si", "Si", "Si", "Si", "Si", "Si", "Si", "Si", "Si", "Si", "Si", "Si", "Si", "Si", "Si", "Si", "Si", "Si", "Si", "Si", "Si", "Si", "Si", "Si", "Si", "Si", "Si", "Si", "Si", "Si", "Si", "Si", "Si", "Si", "Si", "Si", "Si", "Si", "Si", "Si", "Si", "Si", "Si", "Si", "Si", "Si", "Si", "Si", "Si", "Si", "Si", "Si", "Si", "Si", "Si", "Si", "Si", "Si", "Si", "Si", "Si", "Si", "Si", "Si", "Si", "Si", "Si", "Si", "Si", "Si", "Si", "Si", "Si", "Si", "Si", "Si", "Si", "Si", "Si", "Si", "Si", "Si", "Si", "Si", "Si", "Si", "Si", "Si", "Si", "Si", "Si", "Si", "Si", "Si", "Si", "Si", "Si", "Si", "Si", "Si", "Si", "Si", "Si", "Si", "Si", "Si", "Si", "Si", "Si", "Si", "Si", "Si", "Si", "Si", "Si", "Si", "Si", "Si", "Si", "Si", "Si", "Si", "Si", "Si", "Y", "Y", "Y", "Y", "Y", "Y", "Y", "Pb", "Pb", "Pb", "Pb", "Pb", "Pb", "Pb", "Pb", "Pb", "Pb", "Y", "Y", "Y", "Y", "Y", "Pb", "Pb", "Pb", "Pb", "Pb", "Pb", "Pb", "Pb", "Pb", "Pb"], "cartesian_positions_angstrom": [[-5.434, 8.253, -17.386], [-0.783, 9.253, -17.376], [-10.792, 11.52, -17.295], [-6.159, 12.682, -17.298], [0.016, 4.924, -17.227], [-3.511, 10.942, -17.051], [-2.685, 6.56, -16.996], [-8.076, 9.972, -16.791], [-1.947, 2.224, -16.651], [-8.813, 14.245, -16.502], [-5.044, 5.961, -14.984], [-5.705, 10.504, -14.776], [-0.477, 7.228, -14.626], [-6.537, 15.18, -14.48], [0.479, 2.52, -14.473], [-3.362, 8.571, -14.175], [-7.729, 7.883, -14.006], [-2.131, 4.462, -13.855], [1.955, 5.438, -13.596], [-7.929, 12.281, -13.533], [-5.511, 5.626, -12.071], [-7.849, 9.754, -11.692], [-5.791, 13.529, -11.672], [-1.763, 2.447, -11.657], [-1.98, 7.983, -11.613], [-0.047, 4.168, -11.635], [-7.698, 14.975, -11.62], [-5.895, 8.37, -11.606], [1.85, 2.742, -11.602], [-3.888, 9.542, -11.499], [-3.706, 3.749, -11.456], [-5.775, 12.284, -9.666], [-7.717, 10.924, -9.648], [-9.644, 12.276, -9.635], [-1.935, 6.762, -9.617], [-0.013, 5.406, -9.629], [-7.673, 16.277, -9.626], [1.942, 6.739, -9.609], [-3.829, 10.951, -9.609], [-3.823, 5.366, -9.603], [-5.742, 6.917, -9.588], [-7.715, 9.547, -7.724], [-1.935, 8.137, -7.702], [-1.918, 2.706, -7.709], [-5.766, 13.587, -7.702], [-3.808, 9.559, -7.699], [1.913, 2.723, -7.692], [-0.006, 4.081, -7.69], [-7.684, 14.943, -7.691], [-3.863, 4.054, -7.671], [-5.754, 8.233, -7.66], [-5.768, 12.243, -5.773], [-1.925, 6.796, -5.767], [-5.761, 6.81, -5.772], [-9.616, 12.24, -5.771], [1.922, 6.8, -5.774], [-7.694, 10.878, -5.776], [-3.847, 5.435, -5.766], [-3.841, 10.892, -5.764], [-11.541, 10.876, -5.774], [-0.002, 5.436, -5.77], [-7.693, 9.519, -3.846], [-3.846, 4.08, -3.846], [-3.846, 9.519, -3.846], [-7.693, 14.959, -3.846], [0.0, 4.08, -3.846], [-5.77, 13.599, -3.846], [-1.923, 8.159, -3.846], [-5.77, 8.159, -3.846], [-9.616, 13.599, -3.846], [-1.923, 2.72, -3.846], [-5.77, 12.239, -1.923], [-1.923, 6.8, -1.923], [-5.77, 6.8, -1.923], [-9.616, 12.239, -1.923], [1.923, 6.8, -1.923], [-7.693, 10.879, -1.923], [-3.846, 5.44, -1.923], [-3.846, 10.879, -1.923], [-11.539, 10.879, -1.923], [0.0, 5.44, -1.923], [-7.693, 9.519, 0.0], [-3.846, 4.08, 0.0], [-3.846, 9.519, 0.0], [-7.693, 14.959, 0.0], [0.0, 4.08, 0.0], [-5.77, 13.599, 0.0], [-1.923, 8.159, 0.0], [-5.77, 8.159, 0.0], [-9.616, 13.599, 0.0], [-1.923, 2.72, 0.0], [-5.77, 12.239, 1.923], [-1.923, 6.8, 1.923], [-5.77, 6.8, 1.923], [-9.616, 12.239, 1.923], [1.923, 6.8, 1.923], [-7.693, 10.879, 1.923], [-3.846, 5.44, 1.923], [-3.846, 10.879, 1.923], [-11.539, 10.879, 1.923], [0.0, 5.44, 1.923], [-7.693, 9.519, 3.846], [-3.846, 4.08, 3.846], [-3.846, 9.519, 3.846], [-7.693, 14.959, 3.846], [0.0, 4.08, 3.846], [-5.77, 13.599, 3.846], [-1.923, 8.159, 3.846], [-5.77, 8.159, 3.846], [-9.616, 13.599, 3.846], [-1.923, 2.72, 3.846], [-5.769, 12.233, 5.773], [-1.933, 6.803, 5.782], [-5.773, 6.798, 5.768], [-9.615, 12.237, 5.758], [1.923, 6.807, 5.778], [-7.696, 10.872, 5.778], [-3.854, 5.433, 5.772], [-3.847, 10.867, 5.782], [-11.542, 10.884, 5.754], [-0.005, 5.445, 5.775], [-7.696, 14.96, 7.662], [1.924, 2.724, 7.667], [-3.862, 4.072, 7.694], [-7.691, 9.506, 7.702], [-1.932, 2.733, 7.701], [0.001, 4.086, 7.704], [-5.775, 8.142, 7.698], [-3.857, 9.513, 7.715], [-5.777, 13.595, 7.698], [-1.936, 8.14, 7.726], [-0.008, 0.044, 9.538], [-9.613, 12.213, 9.553], [0.012, 5.474, 9.616], [-3.874, 5.406, 9.62], [-5.77, 6.779, 9.613], [-5.788, 12.215, 9.612], [-7.701, 10.844, 9.642], [1.929, 6.847, 9.645], [-3.85, 10.86, 9.655], [-1.957, 6.782, 9.668], [-7.772, 15.041, 11.441], [-9.535, 13.552, 11.454], [-7.653, 9.433, 11.547], [-5.808, 13.548, 11.551], [-1.949, 2.81, 11.556], [0.02, 4.177, 11.573], [-3.915, 4.096, 11.572], [-5.739, 8.069, 11.568], [-3.862, 9.504, 11.592], [-1.963, 8.102, 11.626], [-8.764, 12.403, 13.397], [3.038, 5.339, 13.382], [-3.78, 10.846, 13.555], [-7.291, 10.509, 13.621], [-0.119, 5.548, 13.635], [-5.735, 6.822, 13.586], [-3.934, 5.286, 13.6], [-5.692, 12.231, 13.624], [1.554, 7.178, 13.635], [-2.133, 6.87, 13.673], [-9.952, 9.676, 13.902], [0.364, 2.656, 13.946], [-2.19, 9.296, 15.526], [-7.477, 7.889, 15.734], [-1.998, 4.67, 15.827], [-7.85, 12.263, 16.034], [2.436, 5.559, 16.099], [-5.205, 10.442, 16.463], [-4.541, 6.609, 16.556], [-0.017, 7.382, 16.726], [-6.224, 15.004, 16.937], [0.777, 2.895, 16.936], [-3.004, 11.2, 18.596], [-7.644, 10.11, 18.824], [-2.31, 6.845, 18.78], [-1.582, 2.408, 18.925], [-8.483, 14.392, 19.166], [-4.22, 4.12, 19.304], [-4.955, 8.516, 19.301], [-5.694, 12.789, 19.328], [0.324, 5.159, 19.371], [-10.402, 11.676, 19.427], [-5.335, 10.72, 21.854], [-4.61, 6.297, 21.806], [-0.027, 7.311, 21.896], [0.769, 3.033, 22.0], [-10.038, 9.477, 21.955], [-2.662, 9.035, 21.796], [-1.979, 4.56, 21.861], [2.712, 5.767, 21.959], [-8.107, 12.213, 21.901], [-7.241, 8.02, 21.804]]}}], "notes_on_the_results": {"notes": ["the search could add or remove atoms at the chemical potentials given, as if from a reservoir, and the interface energy includes what that gained; had the two crystals been their only source, with pure elements left over, the same cells would give 0.84 J/m², or less if those elements reacted in turn"]}, "run_times": ["structure search with the learned potential PET-MAD, 2 runs (189 to 190 atoms): 909 to 915 s each on 16 vCPUs (AMD EPYC).", "structure search with the learned potential PET-MAD (193 atoms): 964 s on 16 vCPUs (Intel Xeon).", "r²SCAN relaxation of a contact's cell in our DFT code (193 atoms): 185 s on 16 vCPUs (Intel Xeon).", "r²SCAN single point of a contact's cell in our DFT code (193 atoms): 292 s on 32 vCPUs (Intel Xeon).", "r²SCAN single point of the bulk semiconductor in our DFT code (2 atoms): 6 s on 16 vCPUs (AMD EPYC).", "r²SCAN single points of the bulk references in our DFT code, 2 runs (2 atoms): 4 to 5 s each on 16 vCPUs (AMD EPYC).", "r²SCAN single points of the bulk references in our DFT code, 2 runs (1 to 6 atoms): 6 to 8 s each on 8 vCPUs (AMD EPYC, Intel Xeon)."]}